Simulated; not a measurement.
{"formula": "Li2Nb4O11", "space_group": "C2/m", "property": "Seebeck coefficient against doping and temperature", "of": {"carriers": "holes"}, "method": {"name": "Boltzmann equation at a constant relaxation time, on r²SCAN's bands with spin–orbit coupling and without rVV10", "program": "The DFT code and BoltzTraP2 26.3.1", "known_error": "In our only tests with gaps over 1 eV in r²SCAN, on three oxides and TiCoSb, whose gaps reach 2.2 eV, it fell short of all 14 measured coefficients, typically by a third."}, "notes": ["BoltzTraP2 interpolated the bands from 175 k-points that symmetry leaves distinct, and misses further points near the edges by about 1 meV.", "Each mass is that of one parabolic band with as many holes and the same conductivity or Seebeck coefficient.", "The values without an axis are for grains of all orientations side by side. In so low a symmetry the axes are the conductivity's principal ones, which are found anew at each doping and temperature.", "While one sign of carrier conducts, the coefficient depends on how the relaxation time changes with energy, and not on its length. The second set of values has scattering in proportion to the density of states, which in doped crystals missed measurements by more, nearly always falling short, and sometimes had the wrong sign.", "Doping only moves the Fermi level in the static crystal's bands, which is crude at 10²¹ per cm³. Phonon drag and polarons are left out, and whether the crystal can be so doped or so heated isn't calculated.", "The remaining notes are on the crystal's structure and ground state.", "In a wide-gap oxide of Ti, V, Nb, Ta, Mo or W, the gap in r²SCAN+rVV10 is typically 0 to 15% below the measured edge of absorption, by our tests."], "caution": "Some of these results are doubtful; see the notes after them.", "values": {"net_doping_per_cm3": [1e+18, 1e+19, 1e+20, 1e+21], "seebeck_coefficient_microvolt_per_K": {"300 K": [761, 563, 365, 171], "600 K": [809, 611, 412, 212], "900 K": [833, 635, 436, 237]}, "seebeck_coefficient_with_scattering_by_density_of_states_microvolt_per_K": {"300 K": [691, 493, 300, 141], "600 K": [792, 594, 396, 205], "900 K": [834, 635, 437, 241]}, "seebeck_coefficient_by_axis_microvolt_per_K": {"best conducting": {"300 K": [754, 556, 359, 171], "600 K": [803, 604, 406, 205], "900 K": [820, 622, 423, 222]}, "second": {"300 K": [778, 580, 381, 175], "600 K": [816, 618, 419, 219], "900 K": [844, 646, 447, 248]}, "third": {"300 K": [717, 519, 322, 140], "600 K": [812, 614, 416, 225], "900 K": [869, 671, 473, 278]}}, "conductivity_over_relaxation_time_1e18_per_ohm_m_s": {"300 K": [0.005, 0.05, 0.49, 4.5], "600 K": [0.0036, 0.036, 0.36, 3.4], "900 K": [0.0028, 0.028, 0.28, 2.7]}, "conductivity_over_relaxation_time_by_axis_1e18_per_ohm_m_s": {"best conducting": {"300 K": [0.0083, 0.083, 0.81, 7.2], "600 K": [0.0057, 0.057, 0.57, 5.3], "900 K": [0.0043, 0.043, 0.43, 4.0]}, "second": {"300 K": [0.0058, 0.058, 0.58, 5.7], "600 K": [0.0045, 0.045, 0.45, 4.2], "900 K": [0.0037, 0.037, 0.37, 3.5]}, "third": {"300 K": [0.00094, 0.0093, 0.09, 0.67], "600 K": [0.00057, 0.0057, 0.056, 0.51], "900 K": [0.00048, 0.0048, 0.048, 0.46]}}, "fermi_level_below_the_valence_band_top_eV": {"300 K": [-0.17, -0.11, -0.05, 0.02], "600 K": [-0.39, -0.27, -0.15, -0.02], "900 K": [-0.63, -0.45, -0.27, -0.08]}, "conductivity_mass_in_electron_masses": {"300 K": [5.6, 5.6, 5.7, 6.3], "600 K": [7.8, 7.9, 7.9, 8.4], "900 K": [10, 10, 10, 11]}, "seebeck_mass_in_electron_masses": {"300 K": [8.0, 8.0, 7.9, 7.4], "600 K": [5.8, 5.8, 5.7, 5.3], "900 K": [4.6, 4.6, 4.6, 4.4]}, "highest_power_factor_over_relaxation_time_1e10_W_per_m_K2_s": {"300 K": 13, "600 K": 15, "900 K": 15}, "doping_at_that_power_factor_per_cm3": {"300 K": 9e+20, "600 K": 1e+21, "900 K": 1e+21}, "seebeck_coefficient_at_that_power_factor_microvolt_per_K": {"300 K": 181, "600 K": 212, "900 K": 237}, "gap_of_these_bands_eV": 3.15}, "structure": {"cell": {"a": 15.499, "b": 3.735, "c": 9.365, "beta": 124.78}, "sites": [["Li", "4i", 0.0991, 0, 0.7317], ["Nb", "4i", 0.1509, 0, 0.1342], ["Nb", "4i", 0.3667, 0, 0.57], ["O", "2a", 0, 0, 0], ["O", "4i", 0.1688, 0, 0.4166], ["O", "4i", 0.1685, 0, 0.9676], ["O", "4i", 0.3127, 0, 0.3338], ["O", "4i", 0.348, 0, 0.788], ["O", "4i", 0.4966, 0, 0.3301]], "relaxed_in": "r²SCAN+rVV10", "starting_structure": "a calculated one from the Materials Project"}, "ground_state": {"method": "r²SCAN+rVV10", "program": "dft", "energy_above_hull_meV_per_atom": 111, "magnetic_order": "none"}, "notes_on_the_results": {"notes": ["The holes are so heavy that they may hop rather than move in bands, which the calculation assumes.", "The bands have a gap of 3.15 eV, against a gap of 3.15 eV without spin–orbit coupling.", "Within 0.3 eV of their top, the valence bands have maxima at the zone-boundary point k = (0, 0, 0.5) (one valley), at the zone-boundary point k = (0.5, 0.5, 0) (2 valleys, 0.02 eV lower), at a point near k = (0, 0.39, 0) (2 valleys, 0.13 eV lower) and at Γ (one valley, 0.29 eV lower). Here k is in the reciprocal axes of the conventional cell. Valleys with a barrier of under 15 meV between them count as one.", "The highest power factor is sought among the dopings of 10¹⁷ to 10²¹ per cm³ that give the coefficient the carriers' own sign, and leave the Fermi level within 0.5 eV of the gap. At 600 and 900 K it is still rising at one of those limits.", "The remaining notes are on the crystal's structure and ground state.", "Another structure of this formula, one from the Materials Project in space group C2/c, lies 56 meV per atom below the crystal."]}, "run_times": {"this_property": ["r²SCAN single point (17 atoms, 40 k-points): 8 s on 4 vCPUs (AMD EPYC).", "r²SCAN single point (17 atoms, 160 k-points): 11 s on 16 vCPUs (AMD EPYC).", "r²SCAN single point with band energies (17 atoms, 40 k-points, bands at 105 k-points): 10 s on 16 vCPUs (AMD EPYC).", "r²SCAN single point with band energies (17 atoms, 40 k-points, bands at 31 k-points): 13 s on 4 vCPUs (AMD EPYC).", "r²SCAN+SOC single point with band energies, 2 runs (17 atoms, 40 k-points): 18 s (bands at 50 k-points) and 44 s (bands at 161 k-points) on 16 vCPUs (Intel Xeon).", "BoltzTraP2, band interpolation and Boltzmann transport (17 atoms, 12 bands, 175 irreducible k-points): 4 s on 4 vCPUs (AMD EPYC).", "BoltzTraP2, band interpolation and search for valleys (17 atoms, 12 bands, 175 irreducible k-points): 3 s on 4 vCPUs (AMD EPYC).", "Together these used 24 vCPU-minutes."]}}